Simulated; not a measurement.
{"formula": "FrNaH2", "space_group": "P4/nmm", "property": "refractive index and optical absorption", "method": {"name": "r²SCAN by independent particles, moved to HSE06's gap, without excitons, local fields, phonons or spin–orbit coupling", "program": "dft", "known_error": "In our tests on 54 crystals with direct gaps over 1.2 eV, it missed the refractive index measured below the gap by 3% on average, while Abbe numbers were about a quarter too high, and absorption near the edge was often only half the measured."}, "notes": ["The onsets share the error of HSE06's gap. In our tests on 150 semiconductors to which it gave 1 to 4 eV, HSE06 missed the measured gap by 0.3 eV on average, and was up to about 1 eV too narrow in ionic ones.", "Coordinates of k are in the reciprocal axes of the conventional cell.", "The remaining notes are on the crystal's structure and ground state.", "Nearly all the compounds of Fr from which the hull is built are copies of like elements' compounds, so a missing competing phase is likelier than usual.", "The gap in r²SCAN is typically 20 to 30% too narrow, by our tests."], "structure": {"origin_choice": 2, "cell": {"a": 4.552, "c": 9.042}, "sites": [["Fr", "2c", 0.25, 0.25, 0.3192], ["Na", "2c", 0.25, 0.25, 0.9213], ["H", "2a", 0.75, 0.25, 0], ["H", "2c", 0.25, 0.25, 0.6714]], "relaxed_in": "r²SCAN", "starting_structure": "a guess, made by putting other elements into another crystal's structure, with its cell estimated from like compounds, by learned potentials and a fit to DFT's volumes"}, "values": {"refractive_index_at_long_wavelengths": 1.75, "electronic_permittivity": 3.07, "refractive_index_at_589_nm": 1.81, "refractive_index_at_589_nm_by_polarisation": {"across c": 1.81, "along c": 1.82}, "birefringence_at_long_wavelengths": 0.007, "birefringence_at_589_nm": 0.007, "abbe_number": 17, "onset_of_direct_absorption_at_1_per_μm_eV": 3.68, "onset_above_band_gap_eV": 0.24, "onset_of_direct_absorption_at_10_per_μm_eV": 4.2, "direct_absorption_at_589_nm_per_μm": 0, "efficiency_of_an_ideal_solar_cell_0.5_μm_thick_by_direct_absorption_percent": 0.6}, "ground_state": {"method": "r²SCAN", "program": "dft", "energy_above_hull_meV_per_atom": 3, "magnetic_order": "none"}, "notes_on_the_results": {"notes": ["Every transition is moved up by 0.51 eV, which makes the least direct gap 3.67 eV, as in HSE06. The band gap in HSE06 is 3.45 eV, and without phonons nothing is absorbed between the two.", "The transition across r²SCAN's least direct gap, at a point near k = (0.48, 0, 0), is allowed: its Kane energy 2|p|²/m is 1.53 eV, as a mean over polarisations (1.7 across c and 1.2 along c). That is summed over the 2 transitions within about 0.03 eV of the lowest. Another strong transition lies only 0.04 eV higher, and isn't counted.", "Up to 11 eV, the mean ε₂, smoothed by 0.1 eV, has peaks of 3.3 at 5.0 eV and 5.1 at 6.6 eV."]}, "run_times": {"this_property": ["HSE06 single point with band energies (8 atoms, 32 k-points, bands at 1 k-point): 5 s on 16 vCPUs (Intel Xeon).", "r²SCAN single point with independent-particle optics, 2 runs (8 atoms, 100 k-points): 11 s (1 k-point for the optics, 17 empty bands) and 76 s (36 empty bands, k·p interpolation between the k-points) on 4 vCPUs (Intel Xeon).", "Together these used 7.1 vCPU-minutes."]}}